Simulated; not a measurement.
{"formula": "CsBiF6", "space_group": "R-3", "property": "point defect", "of": {"defect": "interstitial Bi"}, "method": {"name": "r²SCAN supercell at one k-point, searched from several starting structures in PBEsol, corrected for its size, and set against HSE06's band edges", "program": "VASP 6.6.1, with our DFT code for the band edges and the permittivity, and pydefect 0.10.1 for the correction"}, "notes": ["Charges from +3 to +1 were calculated, in a supercell of 48 atoms whose images lie 9.6 Å apart. There, at one mean-value k-point, away from Γ, VASP relaxed ten defect structures with PBEsol, and then, with r²SCAN, the best at each charge that the defect held. A relaxation stops, often at its first step in the second functional, once it is predicted to gain under 4 meV more in the first or 8 meV in the second, and that gain is counted. One that runs out of steps may have up to 50 meV left. The size correction (after Kumagai and Oba) uses a static permittivity of 5.0 to 5.3 by axis.", "Only its likeliest places were calculated, so a lower one may have been missed.", "The remaining notes are on the crystal's structure and ground state.", "The gap of a halide in r²SCAN is typically 25 to 35% too narrow, by our tests."], "caution": "Some of these results are doubtful; see the notes after them.", "structure": {"cell": {"a": 7.975, "c": 8.173}, "sites": [["Cs", "3a", 0, 0, 0], ["Bi", "3b", 0, 0, 0.5], ["F", "18f", 0.0503, 0.2229, 0.6456]], "relaxed_in": "r²SCAN", "starting_structure": "a measured one from the Crystallography Open Database"}, "values": {"stable_charges": null, "transition_levels": null, "formation_energy_with_fermi_level_at_valence_band_top_eV": null, "formation_energy_with_fermi_level_in_mid_gap_eV": null}, "ground_state": {"method": "r²SCAN", "program": "our DFT code", "energy_above_hull_meV_per_atom": 0, "magnetic_order": "none"}, "notes_on_the_results": {"notes": ["The band edges are HSE06's, by our DFT code, 5.4 eV apart. Aligned by the mean electrostatic potential, HSE06's valence-band top lies 1.10 eV below r²SCAN's, and its conduction-band bottom 0.41 eV above r²SCAN's, whose gap is 3.89 eV with the supercell's settings. These values leave out spin–orbit coupling, which widens the ground state's gap by 0.02 eV. Unless it is said below, a deep level stays put while those edges move, so its depth changes by that edge's shift.", "The defect's levels aren't settled, since at a charge of +3 and +1 the whole cell rearranged. Started from the same rearrangement, the perfect supercell gains nothing that matters in PBEsol, so the rearrangement is the defect's own, and reaches too far for this cell.", "These further numbers aren't settled. States at a charge of +3 and +1 aren't counted, since the whole cell rearranged. If they are counted, then by r²SCAN's own states, at +3 and +1, (+3/+1) lies 2.01 eV above the valence-band top. The formation energy in mid-gap is then 1.73 eV, under the conditions of growth that favour the defect most."], "on_the_method": {"known_error": "This sort of defect wasn't checked systematically, but donors' levels deeper than 0.1 eV were 0.4 eV from measured ones on average, and anion vacancies' 0.6 eV; formation energies were 0.5 eV off for Schottky and Frenkel pairs, nearly all in halides, and a like calculation of neutral oxygen vacancies was 0.8 eV off."}}, "run_times": {"this_property": ["Our DFT code, r²SCAN single point (8 atoms, 81 k-points): 3 s on 4 vCPUs (AMD EPYC 9R45).", "Our DFT code, HSE06 single point with band energies (8 atoms, 54 k-points, bands at 1 k-point): 17 s on 16 vCPUs (Intel Xeon).", "Our DFT code, r²SCAN single point with band energies (8 atoms, 128 k-points, bands at 4 k-points): 7 s on 4 vCPUs (Intel Xeon).", "Our DFT code, r²SCAN DFPT Γ-point phonons, permittivity and Born charges with their ground state (8 atoms, 81 k-points, further k-points of its own for the field's response): 14 s on 16 vCPUs (AMD EPYC).", "pydefect, finite-size charge corrections, 12 runs: 2 to 3 s each on 4 vCPUs, summing to 26 s.", "Its runs, timed or not, include those on the perfect crystal, and any on an element, but not those behind its hull of competing phases."]}}